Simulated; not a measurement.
{"formula": "Dy2O3", "space_group": "P-3m1", "property": "point defect", "of": {"defect": "Mg on Dy's site"}, "method": {"name": "DD-RSH-CAM supercell at one k-point, with the atoms held where r²SCAN left them after a search in PBEsol, and corrected for its size", "program": "VASP 6.6.1, with our DFT code for the band gap and the permittivities, and pydefect 0.10.1 for the correction", "known_error": "Four deep acceptors' levels were 0.4 to 1.2 eV deeper than measured."}, "notes": ["Charges from +3 to −1 were calculated, in a supercell of 70 atoms whose images lie 9.7 Å apart. There, at one mean-value k-point, away from Γ, VASP relaxed 13 defect structures with PBEsol, and then, with r²SCAN, the best at each charge that the defect held. A relaxation stops, often at its first step in the second functional, once it is predicted to gain under 4 meV more in the first or 8 meV in the second, and that gain is counted. One that runs out of steps may have up to 50 meV left. The size correction (after Kumagai and Oba) uses a static permittivity of 18.4 to 18.8 by axis.", "This Mg has no valence electron left to give once the defect's charge is −1, so at +1 the further holes are on the host's atoms, some of which may have formed a new bond. Only the nearest neighbours are listed, so longer bonds may be left out.", "The remaining notes are on the crystal's structure and ground state.", "Dy is calculated as trivalent, with its 4f electrons held in the core, so their moment and levels are left out. Its PAW file is pslibrary's, regenerated with an added f projector that was set by agreement with VASP.", "The gap in r²SCAN is usually too narrow, but the 4f levels that are left out, above all Pr's and Tb's, can really lie inside a wide gap, and make the real one narrower still."], "caution": "Some of these results are doubtful; see the notes after them.", "structure": {"cell": {"a": 3.656, "c": 5.808}, "sites": [["Dy", "2d", "1/3", "2/3", 0.2491], ["O", "1a", 0, 0, 0], ["O", "2d", "1/3", "2/3", 0.6459]], "relaxed_in": "r²SCAN", "starting_structure": "a calculated one from the Open Quantum Materials Database"}, "values": {"host_band_gap_eV": 6.96, "stable_charges": [1, 0, -1], "transition_levels": [{"charges": "+1/0", "above_valence_band_eV": 1.42, "below_conduction_band_eV": 5.53}, {"charges": "0/-1", "above_valence_band_eV": 1.74, "below_conduction_band_eV": 5.21}]}, "ground_state": {"method": "r²SCAN", "program": "our DFT code", "energy_above_hull_meV_per_atom": 44, "magnetic_order_without_4f_moments": "none"}, "notes_on_the_results": {"notes": ["VASP then ran DD-RSH-CAM on four of the defect's structures and on the perfect cell, with the atoms held. Those are the states that were stable in r²SCAN or might become so, and the hybrid hasn't tested any other charge. The valence-band top is the perfect cell's highest level, moved by r²SCAN's step from its k-point to the true top, and the gap of 7.0 eV is DD-RSH-CAM's by our DFT code. The 4f electrons of Dy are held in the core, so any band edge, level or trapping that they would bring is left out. DD-RSH-CAM's share of exact exchange falls from 100% at short range to 24% at long range, which is the inverse of the crystal's electronic permittivity, and is half way between at 0.3 Å.", "As the Fermi level rises through the gap, the defect's charge goes from +1 to 0, then −1. (+1/0) lies 1.42 eV above the valence-band top and 5.53 eV below the conduction-band bottom. (0/−1) lies 1.74 eV above the valence-band top and 5.21 eV below the conduction-band bottom.", "Counting from the valence-band top, the study from r²SCAN's energies, in HSE06's gap of 5.7 eV, has (+1/0) unsettled at 0.25 eV; (0/−1) at 0.98 eV. That puts (0/−1) 4.76 eV below HSE06's conduction-band bottom. That study's energy at a charge of 0 isn't plain r²SCAN's, whose self-interaction tends to spread a carrier. The trapped hole's energy is taken from its orbital, as calculated in the same structure without that carrier.", "At a charge of −1, it has 4 O at 1.98 to 2.06 Å, where Dy had 7 O at 2.20 to 2.56 Å (of which 3 O are now 3.04 Å away), and lies 0.5 Å off the site. At a charge of 0, with one unpaired electron and 66% of the atoms' spin on one O, it has 4 O at 1.97 to 2.00 Å, where Dy had 7 O at 2.20 to 2.56 Å (of which 3 O are now 2.99 to 3.09 Å away), and lies 0.3 Å off the site, and one O atom has moved 1.0 Å off its site. At a charge of +1, it has 6 O at 2.00 to 2.74 Å, where Dy had 7 O at 2.20 to 2.56 Å (of which 1 O is now 2.85 Å away), and lies 0.4 Å off the site, and one O atom has moved 1.0 Å towards the defect's site.", "At a charge of +1, DD-RSH-CAM leaves a force of 1.6 eV/Å, net of any in the perfect cell, on an atom, so that state might gain up to some tenths of an eV by relaxing. With self-interaction taken out, the study in r²SCAN traps a hole 0.98 eV from the valence-band top, at a charge of 0. Methods can differ by half an eV or more on such a carrier, even on one structure.", "In the study in r²SCAN, the last hole at a charge of +1 is bound hardly more deeply, if at all, than one that traps itself in the perfect crystal, which gains 0.34 eV with its self-interaction avoided. So it may belong or pass to the host, and that charge may not be stable. In our tests on nine oxides of Zn, Cd or main-group metals, DD-RSH-CAM's gap was always wider than the measured one, by 0.7 eV on average. So this gap may be too wide, and levels may lie nearer one edge or both than is given.", "The remaining notes are on the crystal's structure and ground state.", "The crystal lies 44 meV per atom above another structure of this formula, one from the Materials Project in space group Ia-3."]}, "run_times": {"this_property": ["Our DFT code, r²SCAN DFPT permittivity and Born charges with their ground state (5 atoms, 196 k-points, 256-point k-mesh for the field's response in a reduced basis, 864-point k-mesh for the sum of the electric susceptibility): 68 s on 4 vCPUs (AMD EPYC).", "Our DFT code, RPA@r²SCAN dielectric matrix at one q-point with its ground state (5 atoms, 9 k-points, 603 empty bands, 150 eV screening cutoff): 6 s on 4 vCPUs (AMD EPYC).", "Our DFT code, DD-RSH-CAM single point (5 atoms, 100 k-points): 11 s on 16 vCPUs (AMD EPYC).", "Our DFT code, DD-RSH-CAM's screened stand-in single point with band energies (5 atoms, 100 k-points, bands at 3 k-points): 26 s on 16 vCPUs (AMD EPYC).", "Our DFT code, r²SCAN single point (5 atoms, 196 k-points): 5 s on 4 vCPUs (AMD EPYC).", "Our DFT code, HSE06 single point with band energies (5 atoms, 100 k-points, bands at 3 k-points): 19 s on 16 vCPUs (AMD EPYC).", "Our DFT code, r²SCAN single point with band energies (5 atoms, 320 k-points, bands at 4 k-points): 5 s on 4 vCPUs (AMD EPYC).", "Our DFT code, r²SCAN DFPT Γ-point phonons, permittivity and Born charges with their ground state (5 atoms, 196 k-points, 256-point k-mesh for the field's response in a reduced basis, 864-point k-mesh for the sum of the electric susceptibility): 90 s on 4 vCPUs (AMD EPYC).", "pydefect, finite-size charge corrections, 23 runs: 2 to 5 s each on 4 vCPUs, summing to 65 s.", "Its runs, timed or not, include those on the perfect crystal, and the semilocal search for the defect's structures."]}}